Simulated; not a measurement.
{"fragment": "CCHCHCHCC", "formula": "C6H3", "face": "Al₃Sc(111)", "about": "Part of a network of reactions for the thermal atomic layer deposition of Al3Sc on itself. The slab was cut from the crystal at rev-vdW-DF2's lattice (a = 4.094 Å), and is 7.3 Å thick, with its lowest 50% of atoms held and Al and Sc outermost. In rev-vdW-DF2 it had the lowest surface energy of 9 endings of 5 low-index faces that aren't polar, each in its smallest cell, at chemical potentials midway between those of the film's equilibria with its two neighbouring solids. In rev-vdW-DF2's tests of this slab with Cl, CO and an adatom, a finer k-mesh than the energies' moved an energy of adsorption by up to 0.03 eV (2.3%), a wider cell (where the site was the same) by 0.04 eV (2.8%), and more held layers by 0.11 eV (7.6%), where the percentages are of those energies' mean size.", "method": "Plane-wave PAW DFT. rev-vdW-DF2 made the structures and vibrations, from starts that learned potentials proposed, and r²SCAN+rVV10, optB88-vdW and RPBE are single points on those structures. optB88-vdW is close kin to rev-vdW-DF2, so their agreement shows little, and RPBE has no dispersion, so it binds large fragments too weakly. A star marks what is adsorbed. Each fragment is alone in its cell on a clean face, where a film that grows is crowded and rough. Energies are electronic, with no zero-point energy unless they say so. The slab is Al48Sc16, with its lowest 32 atoms held, in a cell of 1.16 nm² by 25 Å, with a dipole correction. Its k-mesh is 2×2 shifted for structures and 3×3 shifted for energies, which are extrapolated from a Gaussian smearing of 0.2 eV. Each energy had a search for lower electronic states. rev-vdW-DF2's also tested for a magnet, and the other methods have spin only where it found one. Free molecules and solids were relaxed in rev-vdW-DF2 too, in cells and meshes of their own, and each method has one cutoff for them and the slab. Atoms count as bonded within 1.22 times the sum of their covalent radii plus 0.1 Å, and hollows of different stacking aren't told apart. Wavenumbers are with the slab held still, so by the reduced mass the stretch of a bond to one of its atoms is too low, by up to about half where that atom is much the lighter.", "search": "The learned potential PET-MAD relaxed 112 starts, which were made by docking it at random sites. It then tried 96 changes to the lowest. Another learned potential relaxed 144 more starts. DFT relaxed 5 of the proposed structures.", "known_errors": ["Against 9 binding energies of H, O and small molecules on Ru, Rh and Ir, derived from measurements, the mean absolute error was 0.33 eV (29% of the mean size) in rev-vdW-DF2, 0.49 (43%) in r²SCAN+rVV10, 0.33 (29%) in optB88-vdW and 0.29 (25%) in RPBE. In rev-vdW-DF2, all of them were too strong. RPBE's error is mostly that of NH₃ and two alkanes, which it binds too weakly or not at all. In rev-vdW-DF2, 7 differences between them of over 0.2 eV (0.61 on average) were 25% off, and 100% had the right sign. So rev-vdW-DF2 missed our pass mark (0.2 eV and 25%, with differences under 50% off and 85% right in sign). Trends between faces are barely tested. No measured case had a halogen, a precursor or a large ligand, or was on Mo or a compound.", "A random 75 early fragments were searched again, about three times as hard and from another seed. In rev-vdW-DF2 that found a state over 0.1 eV lower (3% of a mean formation energy) in 6 of them, by at most 0.8 eV. The larger ones among them had had about 50 to 65 starts on PET-MAD, where later ones have 112."], "first_starts_that_became_something_else_on_PET-MAD": {"cyclo[CCCCHCHCH]*": 7, "cyclo[C(C)CCHCHCH]*": 3, "cyclo[CCH(CHCC)CH]*": 2, "[C][C][CH]1[C]2[CH][CH]21*": 1}, "formation_energy_eV": {"reaction": "6 CH4(g) → CCHCHCHCC* + 10.5 H2(g)", "rev-vdW-DF2": 7.89, "r²SCAN+rVV10": 8.92, "optB88-vdW": 7.66, "RPBE": 9.48, "range": "1.82 eV, 21% of their mean size (1.26 eV without RPBE)", "signs": "agree"}, "in_rev-vdW-DF2": {"bonded": "C to 2 Al and 1 Sc (×2); C to 1 Sc", "bonds_to_the_slab_Å": {"C1–Al(s)": [2.06, 2.06], "C1–Sc(s)": [2.27], "C2–Sc(s)": [2.51], "C9–Al(s)": [2.09, 2.09], "C9–Sc(s)": [2.11]}, "own_bonds_Å": {"C1–C2": 1.3, "C2–C3": 1.36, "C3–H4": 1.1, "C3–C5": 1.42, "C5–H6": 1.09, "C5–C7": 1.39, "C7–H8": 1.1, "C7–C9": 1.42}, "bader_charge_e": -3.01, "bader_charges_e": {"C1": -1.21, "C2": -0.35, "C3": 0.05, "H4": 0.05, "C5": -0.0, "H6": 0.02, "C7": -0.03, "H8": 0.01, "C9": -1.55}, "work_function_eV": {"clean": 4.43, "with_it": 4.22}, "d_band_centre_of_the_bonded_atoms_when_clean_eV": 1.95, "largest_move_of_a_slab_atom_Å": 0.18, "wavenumbers_cm-1": "70 148 175 244 262 292 362 389 412 479 531 545 696 794 796 917 940 1064 1156 1185 1335 1414 1435 1742 2981 3029 3078", "poses_and_their_eV_above_it_on_the_structures_mesh": [["C to 2 Al and 1 Sc (×2); C to 1 Sc", 0.0], ["C to 3 Al and 1 Sc; C to 2 Al and 1 Sc (×2)", 0.14], ["C to 2 Al and 1 Sc (×3); C to 1 Sc (×3)", 0.16], ["C to 2 Al and 1 Sc (×2); C to 1 Al (×2); C to 1 Sc", 0.2], ["C to 2 Al and 1 Sc (×2); C to 1 Al; C to 1 Sc", 0.36]], "structure_Å": "C1 0.00 0.00 1.23; C2 0.76 -0.44 2.19; C3 1.31 -0.76 3.39; H4 0.75 -0.43 4.27; C5 2.53 -1.46 3.60; H6 2.84 -1.64 4.63; C7 3.33 -1.92 2.57; H8 4.25 -2.45 2.85; C9 2.97 -1.71 1.21; Sc(s) 1.57 -0.91 -0.14; Al(s) -1.45 -0.89 0.06; Al(s) 0.05 1.70 0.06; Al(s) 4.50 -0.87 0.06; Al(s) 3.00 -3.46 0.06"}, "run_times": ["a search for a fragment's poses with the learned potential PET-MAD (73 atoms): 678 s on 16 vCPUs (AMD EPYC).", "relaxations with a learned potential, and not DFT (73 atoms): 26 s on one shared H100.", "rev-vdW-DF2 relaxation of a slab, 6 runs (64 to 73 atoms): 17 to 273 s each on 16 vCPUs (AMD EPYC, Intel Xeon).", "rev-vdW-DF2 single point on a slab, with a search for lower electronic states, 3 runs (64 to 73 atoms): 14 to 196 s each on 16 vCPUs (AMD EPYC).", "r²SCAN+rVV10 single point on a slab, with a search for lower electronic states, 2 runs (64 to 73 atoms): 59 to 105 s each on 16 vCPUs (AMD EPYC).", "optB88-vdW single point on a slab, with a search for lower electronic states, 2 runs (64 to 73 atoms): 23 to 44 s each on 16 vCPUs (AMD EPYC).", "RPBE single point on a slab, with a search for lower electronic states, 2 runs (64 to 73 atoms): 12 to 26 s each on 16 vCPUs (AMD EPYC).", "rev-vdW-DF2 force constants of an adsorbate by finite differences in the DFT code, 2 runs (73 atoms): 233 to 400 s each on 16 vCPUs (AMD EPYC)."]}